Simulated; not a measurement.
{"material": "amorphous Si oxynitride with 45% N", "nominal_atomic_percent": {"N": 27.91, "O": 34.11, "Si": 37.98}, "how_its_cells_were_made": "The learned potential PET-MAD-S 1.6 cooled 6 melts of about 100 atoms (starting temperature 3900 to 4100 K) at 85 to 89 K/ps, with its pressure corrected to DFT's, to 45% of their starting temperature, and then to 300 K in a few ps. VASP, in r²SCAN+rVV10 without spin, then relaxed each glass's atoms and volume at 0 K. Springs kept the hot anions from pairing. So fast a quench leaves more disorder than a real glass has, and the composition may really crystallise or unmix.", "cell": "Number 3 of 6. One cell's values scatter about the glass's.", "atoms_in_the_cell": {"N": 28, "O": 34, "Si": 38}, "structure": {"method": "A learned potential's quench, last relaxed in r²SCAN+rVV10 by our DFT code.", "cubic_cell_side_angstrom": 10.587, "positions_angstrom": {"N": [[0.6, 1.29, 2.39], [4.06, 7.37, 3.49], [7.66, 8.98, 0.81], [5.33, 6.24, 5.76], [2.37, 0.07, 0.54], [1.46, 6.47, 8.05], [2.41, 9.87, 3.51], [3.98, 8.95, 5.63], [8.2, 0.14, 3.06], [3.04, 5.5, 1.98], [8.66, 1.3, 0.52], [8.89, 2.51, 3.07], [1.28, 8.17, 5.69], [2.33, 8.34, 1.51], [5.58, 4.91, 3.21], [9.03, 2.74, 8.7], [0.95, 6.44, 3.02], [9.44, 8.21, 4.08], [10.29, 9.79, 1.51], [7.62, 7.06, 6.79], [4.95, 3.62, 5.6], [9.31, 9.13, 6.83], [6.39, 2.22, 2.02], [10.09, 6.45, 6.04], [2.5, 2.8, 0.9], [9.72, 8.13, 9.6], [7.27, 4.89, 7.83], [2.32, 5.34, 5.32]], "O": [[3.4, 4.63, 7.59], [1.03, 6.54, 0.12], [6.2, 9.22, 7.22], [2.63, 2.61, 6.19], [7.92, 10.01, 8.83], [6.74, 2.95, 9.91], [7.53, 4.87, 5.2], [9.54, 4.14, 6.55], [10.24, 0.2, 8.94], [6.99, 8.09, 3.12], [5.06, 6.82, 8.24], [3.64, 7.94, 10.12], [5.0, 4.23, 0.82], [0.35, 1.89, 7.0], [9.24, 5.34, 3.38], [7.3, 9.46, 5.15], [4.02, 9.5, 8.2], [9.45, 7.18, 1.58], [6.68, 2.3, 7.35], [10.5, 3.89, 1.56], [0.51, 2.02, 10.28], [4.82, 0.86, 6.38], [2.94, 4.97, 9.96], [0.94, 3.94, 8.4], [5.57, 6.89, 1.33], [1.51, 8.83, 9.33], [1.71, 3.62, 3.38], [5.96, 8.61, 9.78], [6.14, 0.52, 10.45], [7.72, 4.47, 1.52], [6.67, 1.79, 4.74], [2.5, 1.49, 8.67], [4.96, 9.32, 1.96], [2.08, 0.09, 6.3]], "Si": [[1.92, 5.18, 3.63], [6.97, 9.79, 10.09], [2.55, 9.07, 10.53], [0.71, 7.42, 9.34], [5.95, 4.87, 4.89], [6.22, 3.93, 1.9], [9.07, 4.03, 2.4], [6.27, 6.19, 7.36], [4.66, 6.13, 2.44], [1.21, 6.51, 6.3], [1.76, 6.75, 1.55], [7.4, 3.29, 8.45], [4.68, 8.2, 8.95], [1.3, 10.34, 2.01], [10.13, 8.14, 5.67], [9.66, 1.53, 9.74], [9.43, 9.47, 8.51], [3.38, 4.23, 0.72], [2.06, 1.56, 10.27], [4.79, 9.9, 6.82], [7.0, 1.78, 0.45], [9.49, 0.84, 2.07], [9.84, 6.8, 3.11], [8.56, 5.5, 6.43], [7.46, 1.68, 3.35], [9.35, 8.56, 0.74], [8.05, 9.19, 3.76], [6.3, 8.33, 1.68], [1.91, 1.49, 7.1], [4.52, 7.48, 5.08], [1.12, 2.85, 2.03], [2.16, 4.98, 8.56], [2.33, 9.48, 5.23], [5.78, 2.15, 6.03], [10.26, 3.23, 7.63], [7.61, 8.72, 6.55], [3.35, 4.04, 6.1], [3.54, 8.85, 2.66]]}}, "density": {"method": "The volume that VASP's r²SCAN+rVV10 gave after the learned potential's quench.", "known_error": "It was 4% from the measured density (root mean square) in 45 oxide glasses and dense films.", "g_per_cm3": 2.8}, "thermal_conductivity": {"method": "Calculated by the harmonic theory of Allen and Feldman, in r²SCAN+rVV10 without spin, by our plane-wave PAW DFT code. That relaxed the cell's atoms again at its volume, to 0.003 eV/Å, and found its force constants by perturbation theory, at 500 eV and Γ. They were interpolated to 4×4×4 wavevectors, with the long-ranged forces of the Born charges. A mode's diffusivity sums its couplings to the others by the heat flux, and we gave that sum's delta function a Gaussian's standard deviation of 1.7 meV, which is four spacings of the lower half of the modes. The modes have Bose–Einstein statistics, and the structure is frozen at every temperature. Anharmonicity, the long free paths of sound waves, any electrons' heat and a film's interfaces are left out.", "known_error": "It usually reads low, and it failed its check on films. For about 55 bulk oxide glasses at room temperature, it gave a median 0.8 of the measured value, and 0.65 to 1.1 for eight in ten. About a quarter of those were measured as diffusivities, which we multiplied by our own heat capacities. For 19 oxide and nitride films the median was 0.8 too, but that range was 0.5 to 1.6, and it predicted the changes between one laboratory's films no better than assuming none. In–Zn and In–Ga–Zn oxides read 0.45 to 0.75, and no oxide of Hf or Zr could be checked. Other temperatures are nearly unchecked, and the cold values can be much lower still, as Si₃N₄'s was at 100 K.", "at_300_k_w_per_m_k": 1.2, "along_x_y_and_z_at_300_k_w_per_m_k": [1.13, 1.26, 1.19], "by_temperature_w_per_m_k": {"100 K": 0.462, "150 K": 0.726, "200 K": 0.928, "250 K": 1.08, "300 K": 1.2, "400 K": 1.36, "500 K": 1.45, "600 K": 1.52}}, "dielectric_response": {"method": "Perturbation theory in r²SCAN+rVV10 by our DFT code, on a shifted 2×2×2 mesh, with the ions' part from the harmonic modes at Γ. One soft mode can dominate that part in a cell.", "known_error": "These weren't themselves checked against measurements. In 356 oxide cells both constants were a median 2% above those of a method in VASP, whose static constant erred by about 25% against measured oxides. That one was 1.6 to 1.8 times too high for five of nine films with much La or Zr, and only 0.4 to 0.6 of the four highest measured constants, those of Nb₂O₅, SrTa₂O₆, LaLuO₃ and a bismuth borate.", "electronic_dielectric_constant": 3.12, "static_dielectric_constant": 6.58, "mean_born_charges_e": {"N": -2.2, "O": -1.85, "Si": 3.28}}, "run_times": ["r²SCAN+rVV10 relaxation, perturbation theory with a field and Allen–Feldman sums in our DFT code (100 atoms): 309 s on 16 vCPUs (AMD EPYC)."]}